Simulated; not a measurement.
{"series": "Scattering at CoSi2(110), under a thin layer or a sheet", "what_changes": "the layer", "about": "These values are gathered from the members' own records, and the series may have further members that aren't given here. A pair of members is compared in the methods that have both. The methods disagree on it if two put it in opposite orders, each by more than any stated margin, and it's otherwise too close to tell if one is within that margin. Signs are counted likewise. A percentage is null where the mean size is within the margin. Agreement between methods doesn't show that they're right.", "quantities": [{"quantity": "drift_lost", "methods_and_checks": ["Plane-wave PAW DFT in the DFT code gave the probabilities with which the face reflects each Bloch state at the Fermi level of a half-infinite crystal into each other one. Boltzmann's equation then gave what that costs a current along the face, with the crystal's own band velocities and one mean free path for all states. Nothing is fitted. Structures were relaxed in r²SCAN (with rVV10 under a sheet), in cells about 1 nm wide, but for steps and ordered layers. A learned potential first relaxed any defects and roughness, and annealed or melted any cover that was laid at random, which may have ordered. All methods share those structures. Faces and their endings were chosen by their geometry, and not by their energies. drift_lost is 0 for a face that keeps every electron's velocity along it, and 1 for a diffuse one, and it passes 1 where electrons are turned back. One minus it is the specularity that gives a thick film the same resistivity under Fuchs' boundary condition on this crystal's own Fermi surface. That isn't the one that the free-electron formula would fit, nor the share that keeps its wavevector. The added resistivity times the thickness is for one such face on a film that is much thicker than the mean free path, and doesn't depend on that path. Both are means over the current's directions in the face, unless one is named. A point defect's cross-section is the rise in drift_lost over the flat bare face's, times the area for each defect. The atoms are frozen. Left out are roughness on scales beyond the cell, any conduction by surface states or by a covering layer itself, collisions while an electron lingers at the face, and a thin film's own quantised bands. This method missed its lab check. The main method differed from 14 measured rises in resistivity of thin single-crystal films, of 6 elemental metals, by a factor of 1.8 on average (all too low), with a guessed roughness or cover and the other face diffuse. In the one magnet it was over fourfold too low. It differed from 12 measured effects of covering or roughening a face by a factor of 2.0 on average, and on differences between one metal's covers did hardly better than predicting none. Nearly all of those measurements are from one laboratory. No compound has a firm check. Earlier calculations of scattering at faces missed too. For adsorbates in eight small cells, a cutoff of 570 eV, a thicker slab and a denser self-consistent mesh each moved drift_lost by at most 1.5%, four times the summed k-points by at most 3% (but one bare face's by 7%), and a deeper and finer relaxation by at most 6%. Cells 1.5 times as wide moved it by at most 3% for four rough faces and by +13% for an oxidised one, and raised four lone adsorbates' cross-sections by 0 to 23%. A smearing of 0.2 eV can itself change a face's reflections. Quantum wave packets, in tight-binding models fitted to DFT, were run on wide unrelaxed films 4 to 10 nm thick, with a lifetime of 15 fs. Their rise over the bulk's resistivity was the following multiple of this model's for the same finite film: 1.07 to 1.4 for rough Cu(111) and Cu(100), 1.4 to 1.6 for rough Rh(111), 1.6 to 2.4 for rough Mo(100), 0.8 to 0.9 for flat Cu(111), 1.2 to 1.3 for flat Rh(111), and 1.6 to 1.9 for flat Mo(100). On flat Cu(100) they gave a rise of 2 to 4%, where this model gives under 0.5%."], "members": [{"member": "flat and bare", "note": "In this cell the flat bare face is reconstructed, with its outermost atoms 0.06 Å rms off the crystal's period. It may differ in another cell or when warm.", "r²SCAN": 0.299, "PBEsol": 0.303, "LAK": 0.296}, {"member": "a thin quenched layer of Al2O3", "note": "In this cell the flat bare face is reconstructed, with its outermost atoms 0.06 Å rms off the crystal's period. It may differ in another cell or when warm. Its two samples' drift_lost differs by 0.20.", "r²SCAN": 0.788, "PBEsol": 0.802, "LAK": 0.792}], "agreement": {"margin": 0.02, "all methods": {"on_each_member's_sign": {"agree": 2, "disagree": 0}, "on_each_pair's_order": {"agree": 1, "disagree": 0}}, "PBEsol against r²SCAN": {"on_each_member's_sign": {"agree": 2, "disagree": 0}, "on_each_pair's_order": {"agree": 1, "disagree": 0}, "mean_difference": 0.009, "mean_absolute_difference_as_percent_of_the_mean_size": 1.7, "mean_absolute_difference_in_changes_between_members_as_percent_of_their_mean_size": 2.0}, "LAK against r²SCAN": {"on_each_member's_sign": {"agree": 2, "disagree": 0}, "on_each_pair's_order": {"agree": 1, "disagree": 0}, "mean_difference": 0.0005, "mean_absolute_difference_as_percent_of_the_mean_size": 0.6, "mean_absolute_difference_in_changes_between_members_as_percent_of_their_mean_size": 1.4}}}]}